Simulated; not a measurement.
{"material": "amorphous As₃₆Ga₁₉Se₄₅", "nominal_atomic_percent": {"As": 36.0, "Ga": 19.0, "Se": 45.0}, "how_its_cells_were_made": "A learned potential (a NEP) cooled 6 melts of about 100 atoms (starting temperature 1200 K) at 0.7 K/ps, under 0.3 GPa, and another, PET-MAD, annealed them. VASP, in r²SCAN+rVV10 without spin, then relaxed each glass's atoms and volume at 0 K. The melts were cooled under a load, which was chosen to bring six trial glasses near their measured densities. So fast a quench leaves more disorder than a real glass has, and the composition may really crystallise or unmix.", "cell": "Number 4 of 6. One cell's values scatter about the glass's.", "atoms_in_the_cell": {"As": 37, "Ga": 19, "Se": 46}, "structure": {"method": "A learned potential's quench, last relaxed in r²SCAN+rVV10 by our DFT code.", "cubic_cell_side_angstrom": 13.889, "positions_angstrom": {"As": [[0.04, 11.49, 7.73], [4.02, 1.83, 1.92], [2.68, 2.26, 7.37], [8.97, 4.78, 12.37], [12.28, 3.0, 3.17], [1.13, 13.24, 6.34], [0.54, 4.13, 2.43], [2.66, 8.96, 9.22], [1.87, 10.01, 1.36], [2.02, 10.89, 3.69], [11.72, 13.36, 0.75], [11.96, 3.67, 0.17], [1.44, 13.27, 9.89], [0.46, 2.11, 11.73], [2.43, 10.76, 7.64], [9.58, 11.21, 9.71], [4.25, 12.11, 3.31], [2.47, 0.6, 11.77], [11.33, 4.27, 11.73], [12.89, 8.14, 7.16], [0.06, 5.17, 0.2], [3.34, 0.49, 3.96], [10.79, 4.89, 4.02], [1.34, 7.23, 8.01], [4.09, 8.91, 1.59], [0.33, 6.26, 10.07], [1.35, 2.0, 1.33], [11.51, 9.76, 13.27], [1.23, 13.83, 2.77], [13.14, 1.55, 13.82], [11.64, 10.44, 10.89], [13.34, 13.87, 4.58], [3.55, 12.68, 8.79], [0.7, 1.0, 8.16], [13.55, 4.08, 9.02], [11.43, 8.08, 10.21], [1.82, 3.81, 12.96]], "Ga": [[3.31, 11.06, 12.33], [9.44, 4.12, 8.0], [8.51, 8.12, 8.35], [9.24, 9.96, 2.23], [6.81, 13.0, 5.67], [7.51, 6.5, 3.45], [9.32, 6.53, 0.22], [3.46, 7.25, 12.12], [6.41, 2.02, 12.99], [11.35, 8.23, 3.57], [1.22, 7.39, 3.74], [5.33, 5.08, 0.62], [7.83, 2.64, 5.03], [9.26, 0.08, 7.33], [9.27, 1.13, 12.08], [8.84, 13.17, 3.29], [5.12, 7.96, 9.2], [6.22, 2.38, 8.3], [6.16, 5.77, 6.58]], "Se": [[5.49, 6.79, 4.56], [6.93, 0.76, 3.84], [12.97, 6.94, 4.99], [5.64, 7.79, 11.49], [5.83, 3.34, 6.1], [8.7, 2.79, 13.84], [0.35, 8.22, 1.68], [1.72, 12.67, 13.17], [6.53, 9.34, 7.93], [1.28, 4.25, 7.23], [11.5, 10.47, 2.83], [5.3, 0.43, 0.52], [9.13, 7.45, 10.59], [13.38, 2.3, 5.21], [4.56, 5.87, 8.28], [11.05, 2.1, 10.78], [4.04, 2.27, 9.34], [10.78, 13.2, 8.99], [9.18, 12.25, 5.54], [6.91, 13.88, 7.94], [9.21, 9.0, 13.79], [10.23, 9.78, 7.86], [3.35, 6.64, 0.56], [2.41, 5.26, 10.93], [7.01, 6.84, 1.1], [12.29, 7.64, 12.49], [5.31, 3.72, 2.61], [11.23, 6.27, 2.01], [4.76, 11.62, 10.53], [10.43, 0.81, 2.33], [13.32, 10.12, 5.88], [11.65, 5.15, 7.98], [9.83, 2.26, 6.32], [7.84, 3.54, 9.6], [8.95, 8.37, 4.13], [2.21, 5.17, 3.73], [2.82, 8.83, 4.71], [7.64, 11.64, 1.99], [10.09, 12.91, 13.06], [1.86, 9.11, 11.59], [5.02, 10.33, 13.88], [8.56, 4.18, 3.24], [5.43, 4.09, 12.37], [7.13, 0.43, 11.37], [5.12, 11.38, 5.41], [8.59, 6.14, 6.79]]}}, "density": {"method": "The volume that VASP's r²SCAN+rVV10 gave after the learned potential's quench.", "known_error": "It was about 4% under the measured density in 32 chalcogenide glasses and films.", "g_per_cm3": 4.79}, "thermal_conductivity": {"method": "Calculated by the harmonic theory of Allen and Feldman, in r²SCAN+rVV10 without spin, by our plane-wave PAW DFT code. That relaxed the cell's atoms again at its volume, to 0.003 eV/Å, and found its force constants by perturbation theory, at 420 eV and Γ. They were interpolated to 4×4×4 wavevectors, with the long-ranged forces of the Born charges. A mode's diffusivity sums its couplings to the others by the heat flux, and we gave that sum's delta function a Gaussian's standard deviation of 0.44 meV, which is four spacings of the lower half of the modes. The modes have Bose–Einstein statistics, and the structure is frozen at every temperature. Anharmonicity, the long free paths of sound waves, any electrons' heat and a film's interfaces are left out.", "known_error": "It usually reads low, and it failed its check on changes. For about 35 chalcogenide glasses and films at room temperature, it gave a median of about 0.75 of the measured value, and 0.6 to 1.15 for eight in ten. Most bulk selenides read about 0.7, as did Ge₂Sb₂Te₅, the best-measured film, while one laboratory's films and two Te-rich glasses mostly read high. It followed the changes among bulk Ge–Ga–Se glasses, but among like tellurides it did worse than assuming none. Other temperatures are unchecked, and many such glasses soften or crystallise below 600 K.", "at_300_k_w_per_m_k": 0.199, "along_x_y_and_z_at_300_k_w_per_m_k": [0.185, 0.224, 0.188], "by_temperature_w_per_m_k": {"100 K": 0.174, "150 K": 0.188, "200 K": 0.194, "250 K": 0.197, "300 K": 0.199, "400 K": 0.201, "500 K": 0.202, "600 K": 0.202}}, "dielectric_response": {"method": "Perturbation theory in r²SCAN+rVV10 by our DFT code, on one shifted k-point, with the ions' part from the harmonic modes at Γ. One soft mode can dominate that part in a cell.", "known_error": "These weren't checked against measurements, and defect levels in a quenched cell's gap can inflate them. In 99 chalcogenide cells the electronic constant was a median 6% above that of a method in VASP, and the static one 9%. In this cell, the program warned that the k-points may be too few for this response.", "electronic_dielectric_constant": 10.2, "static_dielectric_constant": 17.5, "mean_born_charges_e": {"As": 0.73, "Ga": 2.71, "Se": -1.71}}, "run_times": ["r²SCAN+rVV10 relaxation, perturbation theory with a field and Allen–Feldman sums in our DFT code (102 atoms): 3,416 s on 16 vCPUs (AMD EPYC)."]}